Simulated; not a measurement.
{"formula": "Zr5ZnSb9", "space_group": "P4/n", "property": "electric field gradients and quadrupole couplings", "method": {"name": "r²SCAN", "program": "dft", "known_error": "In our tests on 74 crystals, 83 quadrupole couplings of various elements lay typically 10% from the measured ones, and within 25% four times in five, though small ones can be far off."}, "notes": ["The gradients are for atoms at rest. Vzz is the tensor's principal value of largest size. A coupling is the size of eQVzz/h, for the isotope's tabulated quadrupole moment Q (Stone, IAEA, INDC(NDS)-0833, 2021). A site's number counts its element's sites in the structure's order.", "Spin–orbit coupling is left out, which can move the gradients at and beside Sb. In our tests it moved some heavy elements' by next to nothing, and Bi's in Bi₂Se₃ by over half."], "caution": "Some of these results are doubtful; see the notes after them.", "structure": {"origin_choice": 2, "cell": {"a": 8.973, "c": 8.755}, "sites": [["Zr", "2c", 0.25, 0.25, 0.258], ["Zr", "8g", 0.0492, 0.6477, 0.2648], ["Zn", "2a", 0.25, 0.75, 0], ["Sb", "2c", 0.25, 0.25, 0.6076], ["Sb", "8g", 0.0342, 0.1593, -0.0004], ["Sb", "8g", 0.051, 0.6504, 0.617]], "relaxed_in": "r²SCAN", "starting_structure": "a guess, made by putting other elements into another crystal's structure, and relaxing or resizing it with learned potentials"}, "values": {"sites": {"Zr1": {"Vzz_1e21_V_per_m2": -2.49, "asymmetry": 0.0, "isotope": "91Zr", "quadrupole_coupling_size_MHz": 10.6, "highest_NQR_line_MHz": 3.18}, "Zr2": {"Vzz_1e21_V_per_m2": -2.27, "asymmetry": 0.21, "isotope": "91Zr", "quadrupole_coupling_size_MHz": 9.64, "highest_NQR_line_MHz": 2.87}, "Zn": {"Vzz_1e21_V_per_m2": -3.4, "asymmetry": 0.0, "isotope": "67Zn", "quadrupole_coupling_size_MHz": 10.0, "highest_NQR_line_MHz": 3.01}, "Sb1": {"Vzz_1e21_V_per_m2": -1.03, "asymmetry": 0.0, "Vzz_axis": "along c (towards a neighbouring Zr)", "isotope": "121Sb", "quadrupole_coupling_size_MHz": 13.6, "highest_NQR_line_MHz": 4.07}, "Sb2": {"Vzz_1e21_V_per_m2": -27.6, "asymmetry": 0.43, "Vzz_axis": "at 88° to its shortest bond (to Zn)", "isotope": "121Sb", "quadrupole_coupling_size_MHz": 362, "highest_NQR_line_MHz": 105}, "Sb3": {"Vzz_1e21_V_per_m2": -4.31, "asymmetry": 0.97, "Vzz_axis": "at 12° to its shortest bond (to Zr)", "isotope": "121Sb", "quadrupole_coupling_size_MHz": 56.6, "highest_NQR_line_MHz": 15.0}}}, "ground_state": {"method": "r²SCAN", "program": "dft", "energy_above_hull_meV_per_atom": 7, "magnetic_order": "none"}, "notes_on_the_results": {"notes": ["At Sb1, a coarser mesh of k-points changes the gradient by 11%.", "By Löwdin's projections, Sb1's p orbital along the axis of Vzz holds 1.20 electrons, and the two across it 1.19 each on average; Sb2's p orbital along the axis of Vzz holds 1.35 electrons, and the two across it 1.09 each on average; Sb3's p orbital along the axis of Vzz holds 1.21 electrons, and the two across it 1.18 each on average. These counts move charge from anions to cations, so they compare only between sites with like neighbours, and to about 0.03 electron. In our tests such counts followed large changes of a gradient, but not always those of about 10%.", "At Zr1, Zr2 and Zn, a coarser mesh of k-points may change the gradient by up to a quarter, or by 0.04 × 10²¹ V/m² where it is small.", "Where the asymmetry is near 1, Vzz's sign and axis say little."]}, "run_times": {"this_property": ["r²SCAN single point with electric field gradients, 2 runs (30 atoms): 36 s (128 k-points) and 42 s (96 k-points) on 16 vCPUs (Intel Xeon).", "r²SCAN single point (30 atoms, 128 k-points): 85 s on 16 vCPUs (Intel Xeon).", "Together these used 43 vCPU-minutes."]}}